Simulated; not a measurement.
{"property": "XPS core-level shifts at a defect", "host": "anatase TiO₂", "formula": "TiO2", "space_group": "I4_1/amd", "defect": "F on a site of O next to an interstitial H", "symbol": "F_O–H_i(+2)", "charge": 2, "series": ["Core-level shifts of F in anatase TiO₂", "Core-level shifts of the host's atoms around a guest on a site of O next to an interstitial H in anatase TiO₂"], "method": "Every value is calculated by DFT, and not measured, in the plane-wave PAW program VASP 6.6.1. The cell has 162 sites, on a lattice from r²SCAN in our DFT code, with one mean-value k-point, a cutoff of 410 eV and the PAW files F, H, O and Ti_sv. The start is the lowest state of this charge in an earlier search of many sites, shapes and spins, in r²SCAN and HSE06. Its relaxation is in the meta-GGA r²SCAN, as a closed shell. That state's bonds, charges and core levels are used to choose at most three atoms, within 5.5 Å of the defect. On that structure, r²SCAN, the screened hybrid HSE06 and the GGA PBEsol give each one's binding energy as the difference of two total energies (ΔSCF), without and with a whole core hole. Its electron leaves the cell, the valence electrons relax, and the atoms and the other core electrons are held. The hole has no spin, and there is no spin–orbit coupling. Such an energy holds a constant of the PAW file, so only its shift is given, from a reference in the same supercell. Our own code aligns each cell with the perfect one by its far atoms' core levels, and takes out the potential of a charged defect's images, as Kumagai and Oba's point charges (Phys. Rev. B 89, 195205) in the crystal's calculated static permittivity. Bader charges are from critic2, with the smooth valence density summed in the whole density's basins, so they can differ from all-electron ones. The warm-ups start from neutral atoms' density, which in a charged cell draws a harmless warning from VASP's mixer (BRMIX).", "definitions": "A positive shift is to a higher binding energy. It's that between two peaks of one sample, with one Fermi level, in the limit of few defects. A defect that moves the Fermi level also moves all the peaks together, which isn't counted. A charged defect's own potential is counted, with no screening by free carriers or by a nearby defect of the other sign. The initial-state part is from the Kohn–Sham core level in the ground state, and the screening part is the rest, which is negative where the electrons screen the hole better than at the reference. The final state is the one that an SCF with a closed shell reached, and there are no satellites, widths or intensities. Few atoms lie beside a dilute defect, so a shift doesn't show that its peak could be seen. A small v is a vacancy.", "lab_check": "This method missed its lab check, whose mark was a mean miss of 25%. On 36 shifts of a host's atom with one or two known bonds changed, r²SCAN's mean miss was 0.63 eV, or 56% of the measured shifts' mean size (59% in HSE06 and 52% in PBEsol). Of the 34 that were measured at 0.3 eV or more, it gave 33 the right sign and 1 almost no shift, but it gave the smaller shift of Si–H in silicon the wrong sign. All are lines of O, C, Si, Ge or As, so no metal's line was checked, and none was measured at a lone defect in a bulk crystal. They are of the same bond at a surface, at an interface or in a film, where its strain, screening and charge differ. Our shift was too large in 13 of the 14 where our defect was charged (mostly O–H), and too small in 15 of the 22 where it was neutral. On 6 shifts between two forms of a guest, mostly in heavily doped or implanted samples, r²SCAN's mean miss was 2.55 eV (89%), with every sign right. Most of that miss is from two shifts in SiO₂ between forms of opposite charge, which it made about 2.5 times too large.", "known_error": "In our tests in r²SCAN, a cell about twice as large moved 35 shifts at 16 charged defects by a mean 0.02 eV (1.5% of their mean size) and at most 0.08, and 12 shifts at 6 neutral ones by a mean 0.04 eV (6%) and at most 0.15, at a deep defect in silicon. A cutoff of 600 eV with harder PAW files for the light elements moved 20 shifts by a mean 0.01 eV (0.7%). Like atoms' core levels in the perfect cells differ by up to 0.04 eV, and mostly by under 0.01, so a shift of under 0.1 eV means little. Searching 61 defects again, with three times the random moves, found a lower state at 7 of their 183 stable charges (4%).", "notes": ["H has no core level."], "lines": [{"line": "F 1s", "atom": "F2", "which": "the defect's own F", "neighbours_in_r²SCAN": "3 Ti at 2.07 to 2.22 Å and 2 O at 2.48 Å", "Bader_charge_in_r²SCAN_e": -0.77, "against": "the line of F_O(+1) in the same crystal", "shift_eV": {"r²SCAN": 0.02, "HSE06": 0.02, "PBEsol": 0.01}, "agreement_between_methods": "The three methods agree that it's within 0.1 eV of zero. They span 0.01 eV.", "parts_in_r²SCAN_eV": {"initial_state": 0.03, "screening": -0.01}, "alignment_and_images_included_in_r²SCAN_eV": 0.06, "reference_sites_in_r²SCAN": [{"neighbours": "3 Ti at 2.06 to 2.20 Å and 2 O at 2.46 Å", "Bader_charge_e": -0.77}]}, {"line": "Ti 2p", "atom": "Ti8", "which": "the Ti whose bonds the defect changes most, or one of several such, which is on or near a site of its own, 2.2 Å from the nearest part of the defect", "neighbours_in_r²SCAN": "5 O at 1.87 to 1.94 Å and 1 F at 2.22 Å", "Bader_charge_in_r²SCAN_e": 2.33, "against": "the line of Ti in the perfect crystal", "shift_eV": {"r²SCAN": 0.23, "HSE06": 0.23, "PBEsol": 0.21}, "agreement_between_methods": "The three methods agree on the sign. They span 0.02 eV, or 9% of their mean size.", "parts_in_r²SCAN_eV": {"initial_state": 0.19, "screening": 0.04}, "alignment_and_images_included_in_r²SCAN_eV": 0.1, "reference_sites_in_r²SCAN": [{"neighbours": "6 O at 1.93 to 1.99 Å", "Bader_charge_e": 2.33}]}, {"line": "O 1s", "atom": "O3", "which": "an O that is bonded to H, and is on or near a site of its own, 1.0 Å from the nearest part of the defect", "neighbours_in_r²SCAN": "1 H at 0.98 Å and 3 Ti at 2.08 to 2.19 Å", "Bader_charge_in_r²SCAN_e": -1.33, "against": "the line of O in the perfect crystal", "shift_eV": {"r²SCAN": 1.89, "HSE06": 1.95, "PBEsol": 1.72}, "agreement_between_methods": "The three methods agree on the sign. They span 0.23 eV, or 12% of their mean size.", "parts_in_r²SCAN_eV": {"initial_state": 0.91, "screening": 0.98}, "alignment_and_images_included_in_r²SCAN_eV": 0.11, "reference_sites_in_r²SCAN": [{"neighbours": "3 Ti at 1.93 to 1.99 Å", "Bader_charge_e": -1.16}]}], "structure_in_r²SCAN": {"shape": "One H lies between the sites, with 1 O at 0.98 Å. One F lies on a 3-fold site of O, with 3 Ti at 2.07 to 2.22 Å and 2 O at 2.48 Å. Those two atoms are 2.92 Å apart.", "largest_force_eV_per_Å": 0.04, "triplet_above_the_closed_shell_at_this_structure_and_k_point_eV": 2.9, "nearest_and_most_shifted_atoms": {"columns": "atom, x, y and z (Å from the defect's middle), Bader charge (e), and initial-state shift (eV; F 1s, O 1s and Ti 2p) from its own site in the perfect crystal, or for one of the defect's own atoms from its reference", "rows": ["H1 0.000 -0.289 -1.431 +0.69 –", "F2 0.000 0.289 1.431 -0.77 +0.03", "O3 -0.003 -1.259 -1.559 -1.33 +0.91", "Ti4 -2.045 0.326 1.132 +2.33 +0.07", "Ti5 2.046 0.319 1.136 +2.33 +0.07", "O6 1.947 0.316 -0.836 -1.18 +0.08", "O7 -1.955 0.320 -0.840 -1.18 +0.09", "Ti8 -0.002 0.317 3.653 +2.33 +0.19", "O9 -0.006 2.109 -1.643 -1.18 +0.14", "Ti10 2.024 -1.605 -1.225 +2.32 +0.02", "Ti11 -2.031 -1.600 -1.227 +2.32 +0.01", "O12 -1.849 0.316 3.077 -1.17 +0.20", "O13 1.849 0.320 3.079 -1.16 +0.21", "Ti14 -0.001 -1.580 -3.722 +2.33 +0.19", "O15 -0.005 0.323 -4.041 -1.16 +0.12", "O16 1.875 2.197 0.753 -1.16 +0.12", "O17 -3.814 0.329 1.544 -1.14 +0.36", "O18 3.814 0.329 1.547 -1.14 +0.36", "O19 3.813 -1.579 -1.638 -1.15 +0.29", "O20 -3.816 -1.579 -1.644 -1.15 +0.28", "O21 -0.001 0.317 5.524 -1.14 +0.33", "Ti22 -3.793 0.302 3.570 +2.33 +0.22", "O23 -0.002 -1.570 -5.618 -1.14 +0.26"]}, "references": {"F_O(+1)": "One F lies on a 3-fold site of O, with 3 Ti at 2.06 to 2.20 Å and 2 O at 2.46 Å."}, "primitive_cell_Å": ["-3.7775 0.0000 0.0000", "0.0000 -3.7775 0.0000", "1.8888 1.8888 4.7904"], "supercell_matrix": [[2, -1, 2], [1, -2, -2], [4, 1, 1]], "nearest_image_Å": 12.8}, "run_times": ["r²SCAN relaxation in VASP, with core levels and a triplet's single point, 2 runs (162 to 163 atoms): 660 to 1,039 s each on 16 vCPUs (AMD EPYC, Intel Xeon).", "r²SCAN relaxation of the perfect cell in VASP, with core levels and Bader charges (162 atoms): 393 s on 16 vCPUs (AMD EPYC).", "r²SCAN single point in VASP, and its Bader charges in critic2, 3 runs (162 to 163 atoms): 259 to 603 s each on 16 vCPUs (AMD EPYC).", "r²SCAN single points without a core hole and with each, in VASP, from a semilocal warm-up, 4 runs (162 to 163 atoms): 442 to 1,690 s each on 16 vCPUs (AMD EPYC, Intel Xeon).", "HSE06 single point without a core hole, in VASP, from a semilocal warm-up, 3 runs (162 to 163 atoms): 1,443 to 3,002 s each on 16 vCPUs (AMD EPYC, Intel Xeon).", "HSE06 single point with a core hole, in VASP, from a semilocal warm-up, 6 runs (162 to 163 atoms): 1,610 to 4,969 s each on 16 vCPUs (AMD EPYC, Intel Xeon).", "PBEsol single points without a core hole and with each, in VASP, from a semilocal warm-up, 4 runs (162 to 163 atoms): 367 to 763 s each on 16 vCPUs (AMD EPYC).", "PBEsol single point without a core hole, in VASP, from a semilocal warm-up (162 atoms): 159 s on 16 vCPUs (AMD EPYC)."]}